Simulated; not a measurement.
{"formula": "Fr4Np3Si4O17", "space_group": "C2/m", "property": "relaxed structure and formation energy", "method": {"name": "r²SCAN+U (U = 1 eV on Np)", "program": "dft", "known_error": "On 18 oxides and halides of Np and Pu in our tests, each left out of the fit of its elements' energies, it missed measured formation enthalpies by 0.04 eV per atom on average, but, partly against estimated enthalpies, it put some halides 0.05 to 0.27 too low."}, "notes": ["DFT took every step of the relaxation. No distortion of lower symmetry was looked for, except any that an order of spins or orbitals brings, so the crystal may be unstable against one.", "The values with spin–orbit coupling rest on a further run, with no atom moved and the spins started along c. All the others leave it out.", "The hull is built from a list of measured and predicted phases of these elements, in the same method. Most of those were relaxed by a learned potential and then loosely by DFT, which in a few left the potential's cell as it was.", "The energies of the metals with a U, and of O₂, F₂ and Cl₂, each have a shift that is fitted to measured formation enthalpies.", "A label such as Fr1 counts that element's sites, in the structure's order.", "Our list of phases has no other structure of this formula, so none was compared.", "Nearly all the compounds of Fr from which the hull is built are copies of like elements' compounds, so a missing competing phase is likelier than usual.", "The moments on neptunium are the spins alone, without the orbital moment, which opposes the spin and is usually as large or larger. The real moments on neptunium, and their order, may be quite different, or they may vanish.", "Francium and neptunium have no stable isotopes, so this crystal is radioactive.", "The formation energy isn't corrected for spin–orbit coupling.", "In our tests on NpO₂ and PuO₂, the gap in r²SCAN+U was 0.9 to 1.4 eV too narrow (against the measured gaps in McCleskey et al., J. Appl. Phys. 113, 013515, 2013).", "r²SCAN+U can choose the wrong magnetic order, or give one to a crystal that really has none."], "caution": "Some of these results are doubtful; see the notes after them.", "values": {"formation_energy_eV_per_atom": -3.014, "energy_above_hull_meV_per_atom": 0, "band_gap_eV": 0.43, "gap_is_direct": false, "least_direct_gap_eV": 0.47, "density_g_per_cm3": 6.55, "volume_Å3_per_atom": 17.99, "magnetic_order": "ferrimagnetic", "kind_of_order_is_decided_in_this_method": false, "net_moment_μB_per_formula_unit": 3.0, "band_gap_with_spin_orbit_eV": 0.4, "dimensions_of_bonding": 3, "is_polar": false, "nearest_neighbours_Å": {"Si–O": 1.62, "Np–O": 2.0, "Fr–O": 3.01}, "neighbours": {"Fr1": "10 O at 3.14 to 3.79 Å and 4 Si (2 at 3.70 and 2 at 3.76 Å) [2 more O at 4.31 Å]", "Fr2": "9 O at 3.01 to 3.65 Å [4 more O at 3.81 to 3.88 Å]", "Np1": "6 O (2 at 2.00 and 4 at 2.24 Å) [NpO₆ octahedron, uneven bonds]", "Np2": "6 O at 2.12 to 2.24 Å [NpO₆ octahedron, angles 86 to 95°]", "Si": "4 O (1 at 1.62, 2 at 1.63 and 1 at 1.65 Å) [SiO₄ tetrahedron, angles 107 to 113°]", "O1": "2 Np at 2.12 Å (180° apart)", "O2": "2 Np at 2.00 and 2.21 Å (139° apart) and 1 Fr at 3.30 Å", "O3": "2 Si at 1.65 Å (143° apart) and 2 Fr at 3.01 and 3.47 Å", "O4 and O5": "1 Si at 1.62 to 1.63 Å, 1 Np at 2.22 to 2.24 Å and 2 Fr at 3.16 to 3.25 Å", "O6": "1 Si at 1.63 Å, 1 Np at 2.24 Å and 3 Fr (1 at 3.14, 1 at 3.60 and 1 at 3.71 Å)"}, "shortest_distances_of_other_pairs_Å": {"Si–Si": 3.12, "Np–Si": 3.59, "Fr–Np": 3.92, "Np–Np": 3.95}, "lowest_mixture_of_other_formulas": [{"formula": "Fr2Si2O5", "space_group": "P2_1/c", "share_of_atoms": 0.482, "formation_energy_eV_per_atom": -2.774, "structure_is_by_analogy": true}, {"formula": "NpO2", "space_group": "Fm-3m", "share_of_atoms": 0.214, "formation_energy_eV_per_atom": -3.662, "structure_is_from": "the Materials Project"}, {"formula": "Fr2Np2O7", "space_group": "C2/m", "share_of_atoms": 0.196, "formation_energy_eV_per_atom": -2.738, "structure_is_by_analogy": true}, {"formula": "SiO2", "space_group": "P3_221", "share_of_atoms": 0.107, "formation_energy_eV_per_atom": -3.12, "structure_is_from": "the Materials Project"}], "energy_above_that_mixture_meV_per_atom": -20}, "structure": {"cell": {"a": 11.59, "b": 7.607, "c": 11.909, "beta": 106.33}, "sites": [["Fr", "4i", 0.3207, 0, 0.4805], ["Fr", "4i", 0.3516, 0, 0.0785], ["Np", "2a", 0, 0, 0], ["Np", "4i", 0.0502, 0, 0.6856], ["Si", "8j", 0.1591, 0.2948, 0.2331], ["O", "2c", 0, 0, 0.5], ["O", "4i", 0.0884, 0, 0.8781], ["O", "4i", 0.3874, 0, 0.7838], ["O", "8j", 0.0899, 0.2012, 0.319], ["O", "8j", 0.1234, 0.2033, 0.1052], ["O", "8j", 0.1963, 0.2002, 0.7052]], "relaxed_in": "r²SCAN+U (U = 1 eV on Np)", "before_relaxation": {"source": "a guess, made by putting other elements into another crystal's structure, with its cell estimated from like compounds, by learned potentials and a fit to DFT's volumes", "space_group": "C2/m", "cell": {"a": 11.683, "b": 7.62, "c": 11.948, "beta": 107.28}, "sites": [["Fr", "4i", 0.3192, 0, 0.4833], ["Fr", "4i", 0.3496, 0, 0.075], ["Np", "2a", 0, 0, 0], ["Np", "4i", 0.0481, 0, 0.6865], ["Si", "8j", 0.1622, 0.2932, 0.2333], ["O", "2c", 0, 0, 0.5], ["O", "4i", 0.0918, 0, 0.8791], ["O", "4i", 0.3846, 0, 0.7838], ["O", "8j", 0.0943, 0.1985, 0.3197], ["O", "8j", 0.1259, 0.2028, 0.1033], ["O", "8j", 0.1919, 0.2039, 0.7038]]}}, "notes_on_the_results": {"notes": ["Through its 6 O, each Np shares corners with 2 Np (Np–O–Np 139 to 180°) and 4 Si. Through its 4 O, Si shares corners with 3 Np and 1 Si (Si–O–Si 143°). That count leaves out Fr.", "The formation energy is relative to bcc Fr (a calculated form, as the solid has never been made), Np's fitted energy, diamond Si and O₂'s fitted energy.", "The relaxed crystal is itself among the listed phases, one built by analogy with a form of Cs₄U₃Si₄O₁₇.", "The magnetic order is undecided, since the lowest states are too close to rank with confidence.", "An order of the f orbitals strains the crystal by up to 0.2% and shifts atoms by up to 0.04 Å, which is averaged out in the structure that is given.", "Occupations of the f shells' natural orbitals, out of 1 for each spin, with U = 1 eV on Np: Np1, majority 1.00, 0.99, 0.41, 0.19, 0.17, 0.10, 0.07 and minority 0.25, 0.15, 0.13, 0.09, 0.07, 0.04, 0.00; Np2, majority 1.00, 0.99, 0.65, 0.17, 0.16, 0.13, 0.02 and minority 0.14, 0.13, 0.11, 0.05 × 2, 0.04, 0.00. These 5f orbitals are found without spin–orbit coupling, which would mix them, so the real states are combinations of them.", "The electrons with a U may settle in several states, and this is the lowest that a search found in this cell. The orbitals with a U have less symmetry than the starting structure, and the atoms were free to follow.", "The band gap is indirect, from the zone-boundary point k = (1, 0, −0.5) to the zone-boundary point k = (0.5, 0.5, −0.5). Both edges of the gap belong to the majority spin. The least direct gap within one spin lies at a point near k = (0.58, 0, −0.5). Here k is in the reciprocal axes of the conventional cell.", "Spin–orbit coupling changes the gap by at most a third, and on average narrows the direct gaps by under a third of the least one, so the bands are taken not to be inverted by it."]}, "run_times": {"relaxation_and_ground_state": ["r²SCAN+U single point, 31 runs: from 15 s (28 atoms, 40 k-points, light settings) to 7.2 min (56 atoms, 48 k-points, spin-polarised) on 16 vCPUs, summing to 64 min.", "r²SCAN+U single point (112 atoms, 20 k-points, spin-polarised, light settings): 11 min on 32 vCPUs (Intel Xeon).", "r²SCAN+U search for the lowest filling of the orbitals, 3 runs (28 atoms, spin-polarised, light settings): from 55 s (6 k-points) to 9.8 min (9 k-points) on 4 vCPUs (Intel Xeon), summing to 18 min.", "r²SCAN+U relaxation, 8 runs (spin-polarised): from 2.9 min (28 atoms, 96 k-points, 2 steps) to 29 min (56 atoms, 20 k-points, 7 steps) on 16 vCPUs, summing to 78 min.", "r²SCAN+U single point with band energies, 3 runs (28 atoms, spin-polarised): from 35 s (24 k-points, bands at 17 k-points) to 5.6 min (96 k-points, bands at 132 k-points) on 16 vCPUs, summing to 11 min.", "r²SCAN+U+SOC single point with band energies (28 atoms, 24 k-points, bands at 17 k-points): 5.9 min on 16 vCPUs (AMD EPYC).", "r²SCAN+U+SOC single point with band energies (28 atoms, 24 k-points, with a search for the band edges over many further k-points): 49 min on 32 vCPUs (Intel Xeon).", "Together these used 76 vCPU-hours."]}}